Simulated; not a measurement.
{"step": "WBr5* + H* → WBr4* + HBr*", "face": "tetragonal WSi₂(112)", "about": "Part of a network of reactions for the thermal atomic layer deposition of WSi2 on itself. The slab was cut from the crystal at rev-vdW-DF2's lattice (a = 3.226, c = 7.858 Å), and is 8.4 Å thick, with its lowest 57% of atoms held and Si outermost. In rev-vdW-DF2 it had the lowest surface energy of 19 endings of 9 low-index faces that aren't polar, each in its smallest cell, at chemical potentials midway between those of the film's equilibria with its two neighbouring solids. In rev-vdW-DF2's tests of this slab with Cl, CO and an adatom, a finer k-mesh than the energies' moved an energy of adsorption by up to 0.005 eV (0.3%), a wider cell (where the site was the same) by 0.04 eV (2.4%), and more held layers by 0.09 eV (5.5%), where the percentages are of those energies' mean size. Its outer atoms shift off their symmetric places, in patterns that lie within 0.02 eV a cell of one another. The film is taken to be this form of the crystal, though it may grow in another, or be amorphous.", "method": "Plane-wave PAW DFT in our DFT code. rev-vdW-DF2 made the structures and vibrations, from starts that learned potentials proposed, and r²SCAN+rVV10, optB88-vdW and RPBE are single points on those structures. optB88-vdW is close kin to rev-vdW-DF2, so their agreement shows little, and RPBE has no dispersion, so it binds large fragments too weakly. A star marks what is adsorbed. Each fragment is alone in its cell on a clean face, where a film that grows is crowded and rough. Energies are electronic, with no zero-point energy unless they say so. The slab is W24Si60, with its lowest 48 atoms held, in a cell of 1.24 nm² by 25 Å, with a dipole correction. Its k-mesh is 2×2 shifted for structures and 3×3 for energies, which are extrapolated from a Gaussian smearing of 0.2 eV. Each energy had a search for lower electronic states. rev-vdW-DF2's also tested for a magnet, and the other methods have spin only where it found one. Wavenumbers are with the slab held still, so by the reduced mass the stretch of a bond to one of its atoms is too low, by up to about half where that atom is much the lighter. Reactants and products are each at their lowest found, and apart, from runs that aren't among those timed here. For a metal complex that any cycle doses, a whole silane, H2, O2, O3 and N2O, that is only among the forms in which it lands from the gas. Atoms count as bonded within 1.22 times the sum of their covalent radii plus 0.1 Å, and hollows of different stacking aren't told apart.", "search": "The learned potential PET-MAD began 36 scans and 80 guesses with the bonds half made, and refined the lowest. Another learned potential climbed from 32 copies of the lowest tops. DFT tried 4 of the lowest paths, and a lower one may exist. Moves between sites and conformers are taken to be faster than the step. One calculator jumped between all these structures, which is the likely cause of any warning on its trajectory's energy.", "known_errors": ["Against 15 barriers of small molecules on Ru, Rh, Ir and NiAl, derived from measurements (three are those of functionals that match molecular beams, one of them RPBE), the mean absolute error was 0.41 eV (46% of the mean size) in rev-vdW-DF2, 0.50 (55%) in r²SCAN+rVV10, 0.35 (39%) in optB88-vdW and 0.16 (18%) in RPBE. On average rev-vdW-DF2 put the 7 from the gas 0.56 eV (77%) too low, the 5 splittings on the surface 0.29 eV (31%) too low and the 3 recombinations 0.28 eV (22%) too high. In rev-vdW-DF2, 29 differences between them of over 0.2 eV (0.87 on average) were 58% off, and 86% had the right sign. So rev-vdW-DF2 missed our pass mark (0.2 eV and 25%, with differences under 50% off and 85% right in sign). RPBE met it. Trends between faces are barely tested. No measured case had a halogen, a precursor or a large ligand, or was on Mo or a silicide.", "In all 26 whole reactions that were checked against tabulated enthalpies (of metal halides, carbonyls and RuO₄), all four methods put the way from the gaseous precursor to the film too far uphill, by a mean 1.6 to 1.9 eV a molecule (47% to 57% of the mean size). Their spread doesn't show this error, and how it's shared among the steps is unknown.", "A random 162 steps were searched again on PET-MAD alone, about three times as hard and from another seed. In rev-vdW-DF2 its top was over 0.1 eV lower (about 14% of a typical barrier) in 24, and that much higher in 11. Only 10 of the lower ones were converged saddles that lead to the products, and those were at most 0.5 eV lower.", "As a test of the program alone, VASP made r²SCAN+rVV10 single points on the same structures for 1099 steps of smaller fragments without spin. Its barriers differed from our DFT code's by a mean 0.004 eV (0.6% of their mean size), and by at most 0.03."], "outcome": "The top is a saddle that was converged on DFT's forces, with a negative curvature along its mode. DFT relaxations from its two sides gave the structures before and after it. Those could stop at 0.05 eV/Å, so either may be a shelf and no true minimum.", "top_above_the_reactants_eV": {"r²SCAN+rVV10": 2.26, "optB88-vdW": 1.93, "RPBE": 2.02}, "reaction_energy_eV": {"rev-vdW-DF2": 1.24, "r²SCAN+rVV10": 1.66, "optB88-vdW": 1.27, "RPBE": 1.25, "range": "0.42 eV, 31% of their mean size (0.42 eV without RPBE)", "signs": "agree"}, "rates": {"about": "By transition-state theory, at kT/h over the highest in free energy of the top and the two sides, with no tunnelling, diffusion or count of equivalent paths. Where two fragments meet, a constant is per site, and is to be multiplied by both coverages. The adsorbate's atoms vibrate harmonically on a rigid slab, with imaginary modes and those under 50 cm⁻¹ raised to that, which understates the entropy of what is loosely bound.", "°C": [200, 300, 400], "forward": {"rev-vdW-DF2_zero_point_change_to_the_top_eV": -0.12, "rev-vdW-DF2_prefactor_over_the_top_at_300_°C_per_s": "2.5e+13", "log10_rate_constant_per_s": {"rev-vdW-DF2": [-5.3, -1.9, 0.4], "r²SCAN+rVV10": [-9.5, -5.5, -2.6], "optB88-vdW": [-6.0, -2.6, -0.1], "RPBE": [-7.0, -3.4, -0.8], "range": [4.2, 3.6, 3.0], "range_without_RPBE": [4.2, 3.6, 3.0]}}, "backward": {"rev-vdW-DF2_zero_point_change_to_the_top_eV": -0.07, "rev-vdW-DF2_prefactor_over_the_top_at_300_°C_per_s": "6.6e+11", "log10_rate_constant_per_s": {"rev-vdW-DF2": [5.9, 7.0, 7.7], "r²SCAN+rVV10": [6.1, 7.1, 7.9], "optB88-vdW": [5.5, 6.6, 7.4], "RPBE": [4.3, 5.6, 6.6], "range": [1.8, 1.5, 1.3], "range_without_RPBE": [0.6, 0.5, 0.5]}}}, "in_rev-vdW-DF2": {"apart": {"WBr5*": "W to 2 Si and 1 W; Br to 1 Si (×4)", "H*": "H to 1 Si", "WBr4*": "W to 3 Si and 1 W; Br to 1 Si (×2)", "HBr*": "no bond to the slab"}, "along_the_path": {"before": {"eV_against_the_top_on_the_structures_mesh": -1.13, "parting_W1–Br4_Å": 2.78, "forming_Br4–H7_Å": 3.6, "bonded": "W to 2 Si and 1 W; Br to 1 Si (×4); H to 1 W"}, "top": {"eV_against_the_top_on_the_structures_mesh": 0.0, "parting_W1–Br4_Å": 4.39, "forming_Br4–H7_Å": 1.65, "bonded": "W to 2 Si and 1 W; Br to 1 Si (×3)"}, "after": {"eV_against_the_top_on_the_structures_mesh": -0.28, "parting_W1–Br4_Å": 5.99, "forming_Br4–H7_Å": 1.45, "bonded": "W to 3 Si and 1 W; Br to 1 Si (×2)"}}, "at_the_top": {"bonds_to_the_slab_Å": {"W1–Si(s)": [2.48, 2.56], "W1–W(s)": [2.75], "Br2–Si(s)": [2.42], "Br4–Si(s)": [2.66], "Br6–Si(s)": [2.46]}, "own_bonds_Å": {"W1–Br2": 2.66, "W1–Br3": 2.58, "W1–Br5": 2.54, "W1–Br6": 2.78, "Br4–H7": 1.65}, "bader_charge_e": -1.08, "bader_charges_e": {"W1": 0.94, "Br2": -0.46, "Br3": -0.43, "Br4": -0.26, "Br5": -0.46, "Br6": -0.48, "H7": 0.07}, "work_function_eV": {"clean": 4.63, "with_it": 5.2}, "d_band_centre_of_the_bonded_atoms_when_clean_eV": -0.31, "largest_move_of_a_slab_atom_Å": 0.43, "wavenumbers_cm-1": "424i 34 39 43 45 62 70 75 86 92 95 109 122 137 161 174 184 193 226 550 747", "structure_Å": "W1 0.00 0.00 1.48; Br2 2.51 -0.15 2.35; Br3 -0.04 2.36 2.51; Br4 -2.09 -3.76 2.36; Br5 -0.22 -1.33 3.64; Br6 -2.71 0.02 2.09; H7 -2.88 -4.50 1.12; W(s) 0.26 -1.02 -1.05; Si(s) -0.70 1.40 -0.45; Si(s) 2.06 0.63 0.11; Si(s) -1.04 -2.86 0.09; Si(s) -4.00 0.37 0.03"}}, "doubts": ["Some of these results are doubtful; see the notes after them."], "notes_on_the_results": {"doubts": ["WBr4* moves distant atoms of the slab by up to 0.45 Å, so its energy may include a change of the face itself."]}, "run_times": ["a search for a fragment's poses with the learned potential PET-MAD (90 atoms): 1,563 s on 16 vCPUs (Intel Xeon).", "a search for a step's saddles with the learned potential PET-MAD (91 atoms): 2,845 s on 16 vCPUs (AMD EPYC).", "rev-vdW-DF2 search for a saddle and its ends in our DFT code, with the learned potential PET-MAD choosing the steps, 2 runs (91 atoms): 588 to 5,770 s each on 16 vCPUs (AMD EPYC, Intel Xeon).", "rev-vdW-DF2 relaxation of a slab in our DFT code (84 atoms): 26 s on 16 vCPUs (AMD EPYC).", "rev-vdW-DF2 single point on a slab in our DFT code, with a search for lower electronic states, 3 runs (84 to 91 atoms): 16 to 251 s each on 16 vCPUs (AMD EPYC, Intel Xeon).", "r²SCAN+rVV10 single point on a slab in our DFT code, with a search for lower electronic states, 2 runs (84 to 91 atoms): 82 to 162 s each on 16 vCPUs (AMD EPYC).", "optB88-vdW single point on a slab in our DFT code, with a search for lower electronic states, 2 runs (84 to 91 atoms): 29 to 33 s each on 16 vCPUs (AMD EPYC).", "RPBE single point on a slab in our DFT code, with a search for lower electronic states, 2 runs (84 to 91 atoms): 19 to 39 s each on 16 vCPUs (AMD EPYC).", "searches for saddles and their ends with a learned potential, and not DFT (91 atoms): 30 s on one shared H100.", "rev-vdW-DF2 force constants of an adsorbate by finite differences in our DFT code, 2 runs (91 atoms): 189 to 261 s each on 16 vCPUs (AMD EPYC)."]}